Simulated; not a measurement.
{"formula": "Fe21Al2B6", "space_group": "Fm-3m", "property": "relaxed structure and formation energy", "method": {"name": "r²SCAN", "program": "dft", "known_error": "On magnetic metals in our tests, it missed measured formation enthalpies by 0.08 eV per atom and volumes by 2% on average. Its competing phases and elements may have used any of our builds. Put on one zero, their energies agreed within 0.13 meV per atom in nine of ten, but about one magnetic run in fifty ended in another state."}, "notes": ["A learned potential took the relaxation's first steps, and DFT finished it. No distortion of lower symmetry was looked for, except any that an order of spins or orbitals brings, so the crystal may be unstable against one.", "The hull is built from a list of measured and predicted phases of these elements, in the same method. Most of those were relaxed by a learned potential and then loosely by DFT, which in a few left the potential's cell as it was.", "In our tests the cohesive energies of 22 transition metals missed by 0.4 eV per atom on average, and a compound carries its elements' errors in proportion.", "The states at the Fermi level are averaged over about 0.1 eV.", "A label such as Fe1 counts that element's sites, in the structure's order.", "The formation energy is relative to ferromagnetic bcc Fe, fcc Al and α-rhombohedral B.", "Our list of phases has no other structure of this formula, so none was compared.", "r²SCAN puts the magnetic metals Cr, Fe and Co too low in energy beside many of their compounds, so one that has been made can seem unstable, most of all where that element is among its competing phases. In our tests, the formation energies of CoSb, Co₂P, Zr₂Co, HfCo₂, FeGe, FeSi and Cr₃Si lay about 0.1 to 0.2 eV per atom above measured ones, but those of Pt's alloys with Cr or Fe (CrPt₃, FePt, FePt₃ and Fe₃Pt) lay about as far below.", "r²SCAN can give a metal moments that are too large, or that the real one lacks, and can choose the wrong order."], "values": {"formation_energy_eV_per_atom": -0.163, "energy_above_hull_meV_per_atom": 44, "cohesive_energy_eV_per_atom": 5.07, "band_gap_eV": 0.0, "states_at_fermi_level_per_eV_per_atom": 0.6, "unenhanced_sommerfeld_coefficient_mJ_per_K2_per_mol_of_atoms": 1.41, "density_g_per_cm3": 7.05, "volume_Å3_per_atom": 10.49, "magnetic_order": "ferromagnetic", "kind_of_order_is_decided_in_this_method": true, "net_moment_μB_per_formula_unit": 49.93, "dimensions_of_bonding": 3, "is_polar": false, "nearest_neighbours_Å": {"Fe–B": 2.1, "Fe–Fe": 2.34, "Fe–Al": 2.5}, "neighbours": {"Fe1": "12 Fe at 2.60 Å", "Fe2": "3 B at 2.10 Å, 9 Fe (3 at 2.46 and 6 at 2.65 Å) and 1 Al at 2.50 Å", "Fe3": "2 B at 2.14 Å, 10 Fe (1 at 2.34, 5 at 2.60 and 4 at 2.65 Å) and 2 Al at 2.91 Å", "Al": "16 Fe (4 at 2.50 and 12 at 2.91 Å)", "B": "8 Fe (4 at 2.10 and 4 at 2.14 Å) [BFe₈ square antiprism]"}, "lowest_mixture_of_other_formulas": [{"formula": "Fe2B", "space_group": "I4/mcm", "share_of_atoms": 0.621, "formation_energy_eV_per_atom": -0.243, "structure_is_from": "the Materials Project"}, {"formula": "Fe5Al", "space_group": "C2/m", "share_of_atoms": 0.31, "formation_energy_eV_per_atom": -0.138, "structure_is_by_analogy": true}, {"formula": "Fe3Al", "space_group": "R-3m", "share_of_atoms": 0.069, "formation_energy_eV_per_atom": -0.188, "structure_is_from": "our own calculations"}], "energy_above_that_mixture_meV_per_atom": 44}, "structure": {"cell": {"a": 10.677}, "sites": [["Fe", "4a", 0, 0, 0], ["Fe", "32f", 0.385, 0.385, 0.385], ["Fe", "48h", 0, 0.1724, 0.1724], ["Al", "8c", 0.25, 0.25, 0.25], ["B", "24e", 0.275, 0, 0]], "relaxed_in": "r²SCAN", "before_relaxation": {"source": "a calculated one from the Alexandria database", "space_group": "Fm-3m", "cell": {"a": 10.617}, "sites": [["Fe", "4a", 0, 0, 0], ["Fe", "32f", 0.3843, 0.3843, 0.3843], ["Fe", "48h", 0, 0.1713, 0.1713], ["Al", "8c", 0.25, 0.25, 0.25], ["B", "24e", 0.2742, 0, 0]]}}, "run_times": {"relaxation_and_ground_state": ["The learned potential PET-OMat, first guess at the structure, which DFT may not use (29 atoms): 8 s on 4 vCPUs (AMD EPYC).", "r²SCAN single point, 10 runs (29 atoms): from 12 s (3×3×3 k-mesh, spin-polarised) to 3.0 min (6×6×6 k-mesh, spin-polarised, light settings) on 4 vCPUs, summing to 12 min.", "r²SCAN single point, 4 runs (29 atoms, spin-polarised, light settings): from 19 s (6×6×6 k-mesh) to 94 s (5×5×5 k-mesh) on 16 vCPUs, summing to 3.8 min.", "r²SCAN single point (58 atoms, 108 k-points, spin-polarised, light settings): 4 s on one H100 GPU.", "r²SCAN relaxation, 2 runs (spin-polarised): 4 s (29 atoms, 5×5×5 k-mesh, 6 steps) and 9 s (58 atoms, 64 k-points, 9 steps) on one H100 GPU.", "r²SCAN single point, with its SCF unconverged, 3 runs (29 atoms, 6×6×6 k-mesh, spin-polarised, light settings): 3.7 to 16 min each on 4 vCPUs, summing to 24 min.", "r²SCAN single point, 3 runs (29 atoms, 6×6×6 k-mesh, spin-polarised, light settings): 2.9 to 6.8 min each on 16 vCPUs, summing to 14 min.", "r²SCAN single point, 3 runs (29 atoms, spin-polarised): from 96 s (5×5×5 k-mesh, light settings) to 3.8 min (7×7×7 k-mesh) on 4 vCPUs (Intel Xeon), summing to 7.5 min.", "r²SCAN relaxation (29 atoms, 5×5×5 k-mesh, spin-polarised, 5 steps): 13 s on one H100 GPU.", "r²SCAN single point with band energies (29 atoms, 7×7×7 k-mesh, bands at 47 k-points, spin-polarised): 4 s on one H100 GPU.", "Together these used 7.6 vCPU-hours and 32 s of an H100."]}}